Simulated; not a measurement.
{"formula": "Tl2SnAs2S6", "space_group": "P-3", "property": "infrared spectrum", "method": {"name": "r²SCAN+rVV10, from the harmonic vibrations at Γ and the Born charges, with the response to a field in r²SCAN", "program": "dft", "known_error": "In our tests of r²SCAN on 200 measured infrared and Raman lines of 41 crystals, half of the frequencies were within 1.6% and nine in ten within 7%, soft ones worst, but no intensity was compared with a measurement."}, "notes": ["By symmetry, the optical modes are 5Ag + 5Eg, seen in Raman spectra alone; and 5Au + 5Eu, seen in infrared spectra alone.", "Only a few kinds of bond are examined in naming a mode's motion, so it may also stretch others.", "The lines are at their harmonic, transverse frequencies. Stability away from Γ wasn't calculated. Intensities are areas, averaged over directions and for a mole of the formula as it's written. A relative one has the largest as 100, and is null where symmetry forbids the line. Brackets give the direction of the field that is absorbed. Only the main shares of the kinetic energy are given.", "The values leave out spin–orbit coupling.", "The remaining notes are on the crystal's structure and ground state.", "The gap in r²SCAN+rVV10 is typically 20 to 30% too narrow, by our tests."], "structure": {"cell": {"a": 6.685, "c": 7.155}, "sites": [["Tl", "2d", "1/3", "2/3", 0.3831], ["Sn", "1a", 0, 0, 0], ["As", "2d", "1/3", "2/3", 0.9253], ["S", "6g", 0.1203, 0.3347, 0.7679]], "relaxed_in": "r²SCAN+rVV10", "starting_structure": "a measured one from the Crystallography Open Database"}, "values": {"infrared_active_lines": 10, "strongest_line_cm-1": 335, "its_intensity_km_per_mol": 1146, "total_intensity_km_per_mol": 3721, "highest_polar_longitudinal_frequency_cm-1": 406, "lines": [{"frequency_cm-1": 34, "symmetry": "Eg", "relative_intensity": null, "raman_active": true, "kinetic_energy": "Tl 90%"}, {"frequency_cm-1": 41, "symmetry": "Ag", "relative_intensity": null, "raman_active": true, "kinetic_energy": "Tl 82%"}, {"frequency_cm-1": 42, "symmetry": "Eu (⊥ c)", "relative_intensity": 6, "raman_active": false, "kinetic_energy": "Tl 52%, As 21%, S 15%"}, {"frequency_cm-1": 66, "symmetry": "Au (∥ c)", "relative_intensity": 9, "raman_active": false, "kinetic_energy": "Tl 49%, S 28%"}, {"frequency_cm-1": 66, "symmetry": "Eg", "relative_intensity": null, "raman_active": true, "kinetic_energy": "As 48%, S 42%", "motion": "shifts AsS₃ groups"}, {"frequency_cm-1": 84, "symmetry": "Ag", "relative_intensity": null, "raman_active": true, "kinetic_energy": "S 81%, Tl 16%", "motion": "turns AsS₃ groups"}, {"frequency_cm-1": 114, "symmetry": "Au (∥ c)", "relative_intensity": 0, "raman_active": false, "kinetic_energy": "S 88%", "motion": "turns AsS₃ groups"}, {"frequency_cm-1": 120, "symmetry": "Eu (⊥ c)", "relative_intensity": 23, "raman_active": false, "kinetic_energy": "S 57%, Sn 28%"}, {"frequency_cm-1": 120, "symmetry": "Ag", "relative_intensity": null, "raman_active": true, "kinetic_energy": "As 63%, S 36%", "motion": "shifts AsS₃ groups"}, {"frequency_cm-1": 130, "symmetry": "Au (∥ c)", "relative_intensity": 4, "raman_active": false, "kinetic_energy": "As 41%, Sn 39%, S 18%"}, {"frequency_cm-1": 146, "symmetry": "Eu (⊥ c)", "relative_intensity": 72, "raman_active": false, "kinetic_energy": "S 49%, Sn 35%, As 15%"}, {"frequency_cm-1": 152, "symmetry": "Eg", "relative_intensity": null, "raman_active": true, "kinetic_energy": "S 86%"}, {"frequency_cm-1": 233, "symmetry": "Eg", "relative_intensity": null, "raman_active": true, "kinetic_energy": "S 97%", "motion": "stretches Sn–S"}, {"frequency_cm-1": 264, "symmetry": "Eu (⊥ c)", "relative_intensity": 58, "raman_active": false, "kinetic_energy": "S 87%", "motion": "stretches Sn–S"}, {"frequency_cm-1": 312, "symmetry": "Ag", "relative_intensity": null, "raman_active": true, "kinetic_energy": "S 90%", "motion": "bends AsS₃ groups"}, {"frequency_cm-1": 326, "symmetry": "Au (∥ c)", "relative_intensity": 44, "raman_active": false, "kinetic_energy": "S 67%, Sn 23%", "motion": "bends AsS₃ groups"}, {"frequency_cm-1": 333, "symmetry": "Eg", "relative_intensity": null, "raman_active": true, "kinetic_energy": "S 70%, As 30%", "motion": "stretches As–S antisymmetrically"}, {"frequency_cm-1": 335, "symmetry": "Eu (⊥ c)", "relative_intensity": 100, "raman_active": false, "kinetic_energy": "S 70%, As 29%", "motion": "stretches As–S antisymmetrically"}, {"frequency_cm-1": 398, "symmetry": "Ag", "relative_intensity": null, "raman_active": true, "kinetic_energy": "S 79%, As 21%", "motion": "stretches As–S symmetrically"}, {"frequency_cm-1": 402, "symmetry": "Au (∥ c)", "relative_intensity": 7, "raman_active": false, "kinetic_energy": "S 77%, As 23%", "motion": "stretches As–S symmetrically"}]}, "ground_state": {"method": "r²SCAN+rVV10", "program": "dft", "energy_above_hull_meV_per_atom": 0, "magnetic_order": "none"}, "notes_on_the_results": {"notes": ["The Born charges, as means over directions and each element's atoms, are 2.09 for Tl, 4.73 for Sn, 1.90 for As and −2.12 for S. A line's dipole needn't follow from the mean Born charges, since their principal values run from 3.49 to 5.35 for Sn, from 0.92 to 2.39 for As and from −2.97 to −1.37 for S."]}, "run_times": {"this_property": ["r²SCAN+rVV10 finite-difference Γ-point phonons with their ground state (11 atoms, 96 k-points): 72 s on 16 vCPUs (AMD EPYC).", "r²SCAN DFPT permittivity and Born charges with their ground state (11 atoms, 96 k-points, further k-points of its own for the field's response): 35 s on 16 vCPUs (AMD EPYC).", "Together these used 29 vCPU-minutes."]}}